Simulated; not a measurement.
{"formula": "Tl2InGaBr4", "space_group": "P2/m", "property": "Bader charges", "method": {"name": "r²SCAN+rVV10, with Bader's analysis of the density", "program": "our DFT code", "known_error": "In our tests on over 100 crystals, our DFT code's and VASP's mean charges of an element differed by 0.01 e in the median, and by about 0.3 e at most, in perchlorates, where our DFT code's match a calculation with all the electrons."}, "notes": ["A Bader charge is not an oxidation state: in a salt it's usually smaller, and in an alloy it also counts how the atoms share the space.", "Our own script averages the atoms' charges, and gives any maximum of the density on a bond between two like atoms of a non-metal or metalloid to those atoms.", "The values leave out spin–orbit coupling.", "The remaining notes are on the crystal's structure and ground state.", "Without spin–orbit coupling, the gap in r²SCAN+rVV10 of a halide of Tl or Pb is typically about 10% too narrow.", "With spin–orbit coupling a gap in r²SCAN+rVV10 is usually too narrow, so it needn't be nearer the real one than the gap without."], "structure": {"cell": {"a": 7.932, "b": 4.586, "c": 7.981, "beta": 109.39}, "sites": [["Tl", "1a", 0, 0, 0], ["Tl", "1f", 0, 0.5, 0.5], ["In", "1e", 0.5, 0.5, 0], ["Ga", "1g", 0.5, 0, 0.5], ["Br", "2m", 0.2587, 0, 0.745], ["Br", "2n", 0.2636, 0.5, 0.2618]], "relaxed_in": "r²SCAN+rVV10", "starting_structure": "a calculated one from the Alexandria database"}, "values": {"mean_charges_e": {"Tl": 0.66, "In": 0.72, "Ga": 0.68, "Br": -0.68}, "mean_basin_volumes_Å3": {"Tl": 32.7, "In": 30.5, "Ga": 25.3, "Br": 38.2}}, "ground_state": {"method": "r²SCAN+rVV10", "program": "our DFT code", "energy_above_hull_meV_per_atom": 101, "magnetic_order": "none"}, "run_times": {"this_property": ["Our DFT code, r²SCAN+rVV10 single point with Bader charges (8 atoms, 128 k-points): 30 s on 4 vCPUs (Intel Xeon)."]}}